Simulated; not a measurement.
{"material": "amorphous Si₇₆Al₁₃B₁₁ oxynitride with 44% N", "family": "silicate glasses and oxynitrides", "design": {"base": "Si", "second": "Al", "second_percent": 13, "third": "B", "third_percent": 11, "fourth": null, "fourth_percent": 0, "nitrogen": 44}, "nominal_atomic_percent": {"Al": 5.12, "B": 4.33, "N": 26.68, "O": 33.96, "Si": 29.91}, "method": "One cell of this glass, which learned potentials quenched from the melt and DFT then relaxed. One cell's values scatter about the glass's. Springs kept the hot anions from pairing. So fast a quench leaves more disorder than a real glass has, and the composition may really crystallise or unmix. VASP then calculated the cells in r²SCAN+rVV10 at one k-point, without spin. A cell counts as relaxed if no force is over 0.15 eV/Å. A learned potential proposes how the ions follow a strain or a field, and directions in which it slides are pinned. That can leave one cell's modulus a fifth too high. The moduli are Voigt's averages, an upper bound. Neighbours are counted within 1.32 times the cation's usual distance to its three nearest anions, and their means are over the cations. The mean bond length averages each kind of bond's median. The formation energy is from the elements' crystals and molecules, whose runs had their own cutoff and k-meshes, with no correction. The electrons' responses are plain r²SCAN's. The spectrum is of independent electrons on a finer mesh, with the empty bands raised by HSE06's shift. Tauc's line is fitted where α is 30,000 to 200,000 per cm, and no gap is given where it ends well below the cells' lowest transitions. The index is at 633 nm, from ε∞ in a finite field, with that spectrum's dispersion.", "check_against_measurements": {"summary": "Against measurements on dense films and bulk glasses of oxides and oxynitrides, this method's mean error, and its root-mean-square error in a change, were: density 1% low and 5% (45 cases); Young's modulus 18% low and 21% (29 cases); index 1% high and 3% (34 cases); dielectric constant κ 3% low and 37% (76 cases); Tauc gap 13% low and 23% (31 cases, and 1 with no value). Over amorphous materials of all sorts, they were 1% high and 2% for 50 bond lengths, and 1% high and 13% for 53 coordination numbers. No formation energy or thermal conductivity was compared.", "properties": {"density": {"bar": "met", "least_change_taken_as_resolved": "12%"}, "Young's modulus": {"bar": "missed, with an error in a change of 21% (23% among films), against a bar of 11% and 64% for predicting no change", "least_change_taken_as_resolved": "26%"}, "refractive index": {"bar": "missed, with an error in a change of 4.1% among films, against a bar of 3.5% and 19% for predicting no change", "least_change_taken_as_resolved": "7%"}, "dielectric constant κ": {"bar": "missed, with an error in a change of 37% (45% among films), against a bar of 15% and 90% for predicting no change", "least_change_taken_as_resolved": "57%"}, "Tauc gap": {"bar": "missed, with an error in a change of 23%, against a bar of 9% and 39% for predicting no change", "least_change_taken_as_resolved": "26%"}, "mean bond length": {"bar": "missed, with an error in a change of 2.7% among films, against a bar of 2% and 22% for predicting no change", "least_change_taken_as_resolved": "4%"}, "mean coordination number": {"bar": "missed, with an error in a change of 13% (15% among films), against a bar of 10% and 69% for predicting no change", "least_change_taken_as_resolved": "17%"}}}, "caution": "Some of these results are doubtful; see the notes after them.", "atoms_in_the_cell": {"Al": 5, "B": 4, "N": 27, "O": 33, "Si": 30}, "density_g_per_cm3": 2.573, "youngs_modulus_gpa": 134.819, "mean_coordination": 3.872, "mean_bond_length_angstrom": 1.671, "formation_energy_ev_per_atom": -1.996, "static_dielectric_constant": 5.828, "refractive_index": 1.72, "tauc_gap_ev": 5.34, "bulk_modulus_gpa": 95.181, "shear_modulus_gpa": 53.333, "electronic_dielectric_constant": 2.898, "hse06_gap_between_levels_at_gamma_ev": 3.624, "failures": [], "structure_from_the_learned_potential": {"cubic_cell_side_angstrom": 10.758, "positions_angstrom": {"Al": [[5.026, 7.698, 3.214], [0.448, 3.158, 10.643], [1.442, 10.381, 9.07], [5.715, 2.815, 4.237], [0.621, 6.764, 2.289]], "B": [[5.762, 1.43, 0.004], [8.879, 6.673, 0.219], [3.185, 8.476, 4.027], [4.063, 4.002, 6.866]], "N": [[7.082, 1.952, 10.392], [3.983, 7.5, 4.761], [0.275, 7.641, 3.867], [6.934, 1.594, 4.953], [0.225, 10.465, 2.927], [10.161, 7.311, 6.761], [5.969, 6.541, 9.633], [3.487, 8.63, 2.633], [1.747, 6.833, 6.279], [4.559, 2.062, 0.498], [5.785, 0.054, 10.327], [3.133, 2.914, 7.147], [7.574, 5.76, 7.364], [8.556, 10.222, 9.663], [6.697, 8.403, 3.157], [3.111, 0.104, 9.724], [3.972, 8.321, 10.334], [1.882, 7.085, 0.976], [5.265, 9.068, 8.366], [1.617, 9.231, 7.616], [0.386, 2.579, 1.954], [9.459, 2.989, 4.281], [7.623, 6.761, 1.043], [7.007, 0.355, 7.747], [6.518, 9.619, 5.798], [2.107, 0.921, 6.058], [8.931, 9.306, 1.495]], "O": [[8.658, 9.834, 4.129], [5.432, 3.898, 7.266], [2.003, 2.489, 10.408], [3.075, 3.714, 2.082], [4.925, 6.924, 1.565], [7.814, 8.277, 7.767], [4.768, 0.699, 6.391], [8.553, 3.542, 1.511], [6.851, 4.135, 5.023], [0.912, 1.208, 8.383], [0.811, 4.837, 10.487], [1.019, 6.97, 9.033], [7.509, 4.505, 9.953], [2.374, 0.731, 1.505], [10.169, 6.764, 0.753], [9.63, 2.916, 9.998], [0.373, 9.365, 10.085], [3.797, 5.036, 5.998], [2.233, 9.346, 4.661], [8.8, 6.596, 9.636], [5.716, 3.255, 2.622], [8.116, 3.209, 6.827], [5.255, 4.678, 0.656], [0.111, 9.887, 5.524], [8.746, 1.18, 2.494], [4.108, 2.459, 4.658], [3.986, 6.857, 7.707], [0.798, 5.102, 2.596], [1.468, 3.316, 4.265], [0.359, 3.064, 6.587], [7.999, 7.451, 5.25], [10.497, 0.604, 0.567], [10.526, 5.22, 5.114]], "Si": [[4.758, 7.563, 8.953], [0.894, 6.405, 10.513], [0.804, 0.838, 1.768], [6.371, 0.552, 6.166], [1.54, 2.11, 7.221], [8.068, 2.795, 5.243], [3.429, 6.62, 6.165], [9.772, 10.014, 10.667], [4.606, 3.437, 1.496], [3.606, 1.707, 5.974], [6.903, 4.341, 6.706], [9.44, 2.657, 2.55], [0.922, 7.66, 7.582], [8.475, 7.18, 6.787], [1.57, 3.716, 2.688], [3.042, 1.365, 0.086], [3.364, 7.859, 1.106], [1.584, 10.105, 6.199], [4.5, 9.906, 9.705], [7.3, 0.465, 9.468], [5.957, 6.113, 0.532], [0.291, 6.715, 5.382], [8.2, 3.183, 10.647], [6.692, 9.416, 7.531], [0.118, 3.649, 5.104], [7.432, 5.854, 9.062], [7.448, 8.869, 4.644], [9.253, 10.437, 2.76], [7.714, 8.23, 1.856], [0.593, 9.303, 4.091]]}}, "structure_relaxed_by_dft": {"cubic_cell_side_angstrom": 10.753, "positions_angstrom": {"Al": [[5.014, 7.677, 3.213], [0.457, 3.16, 10.621], [1.441, 10.371, 9.073], [5.71, 2.82, 4.23], [0.604, 6.751, 2.286]], "B": [[5.766, 1.428, 0.014], [8.879, 6.667, 0.211], [3.188, 8.48, 4.037], [4.05, 4.002, 6.866]], "N": [[7.091, 1.948, 10.401], [3.99, 7.502, 4.772], [0.275, 7.639, 3.864], [6.926, 1.592, 4.944], [0.218, 10.457, 2.924], [10.157, 7.311, 6.76], [5.97, 6.536, 9.624], [3.483, 8.617, 2.64], [1.749, 6.849, 6.274], [4.562, 2.054, 0.515], [5.789, 0.053, 10.321], [3.13, 2.91, 7.16], [7.577, 5.755, 7.351], [8.564, 10.23, 9.633], [6.685, 8.393, 3.149], [3.111, 0.1, 9.728], [3.976, 8.317, 10.336], [1.886, 7.071, 0.983], [5.262, 9.056, 8.365], [1.624, 9.231, 7.617], [0.386, 2.575, 1.959], [9.462, 2.984, 4.285], [7.627, 6.745, 1.039], [6.99, 0.354, 7.736], [6.515, 9.609, 5.787], [2.091, 0.932, 6.051], [8.916, 9.309, 1.473]], "O": [[8.658, 9.812, 4.115], [5.43, 3.901, 7.249], [2.009, 2.486, 10.419], [3.075, 3.721, 2.087], [4.928, 6.915, 1.563], [7.798, 8.268, 7.757], [4.749, 0.685, 6.363], [8.555, 3.556, 1.513], [6.86, 4.131, 5.014], [0.912, 1.203, 8.392], [0.813, 4.833, 10.463], [1.032, 6.963, 9.024], [7.514, 4.504, 9.944], [2.374, 0.72, 1.514], [10.171, 6.76, 0.746], [9.632, 2.909, 9.994], [0.378, 9.354, 10.094], [3.783, 5.036, 5.997], [2.233, 9.358, 4.667], [8.803, 6.596, 9.62], [5.718, 3.294, 2.623], [8.116, 3.198, 6.828], [5.233, 4.676, 0.626], [0.105, 9.887, 5.531], [8.734, 1.183, 2.491], [4.104, 2.483, 4.665], [3.978, 6.846, 7.716], [0.785, 5.091, 2.599], [1.471, 3.317, 4.272], [0.352, 3.071, 6.6], [8.002, 7.438, 5.235], [10.491, 0.603, 0.572], [10.515, 5.221, 5.123]], "Si": [[4.754, 7.555, 8.955], [0.908, 6.402, 10.507], [0.804, 0.837, 1.772], [6.356, 0.548, 6.153], [1.537, 2.115, 7.229], [8.069, 2.778, 5.246], [3.429, 6.621, 6.169], [9.763, 10.012, 10.656], [4.604, 3.443, 1.492], [3.593, 1.711, 5.97], [6.904, 4.339, 6.7], [9.437, 2.659, 2.553], [0.922, 7.664, 7.58], [8.474, 7.178, 6.778], [1.569, 3.712, 2.692], [3.049, 1.356, 0.099], [3.364, 7.856, 1.113], [1.582, 10.107, 6.203], [4.502, 9.899, 9.701], [7.298, 0.468, 9.458], [5.963, 6.103, 0.528], [0.292, 6.717, 5.38], [8.203, 3.184, 10.644], [6.682, 9.41, 7.519], [0.118, 3.65, 5.112], [7.434, 5.853, 9.048], [7.439, 8.854, 4.631], [9.241, 10.431, 2.747], [7.707, 8.223, 1.85], [0.582, 9.299, 4.094]]}}, "notes_on_the_results": {"known_limit": "Over the 6 cells of amorphous Si₇₆Al₁₃B₁₁ oxynitride with 44% N, 3 of the 26 B atoms have only two neighbours. The learned potential's fast quench often leaves such atoms, so boron's coordination here, and the properties that depend on it, needn't be a real glass's."}, "run_times": ["melt and quench on the learned potential PET-MAD-S 1.6 (with VASP's single points, to correct its pressure), 6 runs (99 to 104 atoms): 5,018 to 7,805 s each on 4 vCPUs (AMD EPYC).", "r²SCAN+rVV10 relaxation in VASP, 6 runs (99 to 104 atoms): 174 to 353 s each on 16 vCPUs (AMD EPYC, Intel Xeon).", "r²SCAN response to a field in VASP, 4 runs (99 to 104 atoms): 686 to 1,153 s each on 16 vCPUs (AMD EPYC, Intel Xeon).", "r²SCAN+rVV10 force constants in VASP, 4 runs (99 to 104 atoms): 486 to 835 s each on 16 vCPUs (AMD EPYC).", "r²SCAN+rVV10 elastic constants in VASP, 6 runs (99 to 104 atoms): 462 to 997 s each on 16 vCPUs (AMD EPYC, Intel Xeon).", "HSE06 levels in VASP, 4 runs (99 to 104 atoms): 95 to 146 s each on 16 vCPUs (AMD EPYC).", "r²SCAN optical spectrum in VASP, 4 runs (99 to 104 atoms): 381 to 665 s each on 16 vCPUs (AMD EPYC, Intel Xeon)."]}